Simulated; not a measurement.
{"formula": "K2Co(SO4)2·6H2O", "space_group": "P2_1/c", "property": "orbital make-up of the electronic states", "method": {"name": "r²SCAN+U (U = 2.3 eV on Co), with Löwdin's projections of the states", "program": "our DFT code", "known_error": "In our tests on eleven compounds of Cr to Ni, VASP's U, which acts on other orbitals than our DFT code's, gave the d states 1 to 9 points more of the valence edge, in one made the lowest empty state another band's, and moved the d states' centre up by up to 0.4 eV and the anion's p down by up to 0.6 in the five where those were compared, while another choice of orbitals often changes a share by 10 to 60% of itself."}, "notes": ["Our DFT code projects the states on free atoms' orbitals, made orthogonal by Löwdin's method, and our own script averages over energy, so counts and shares are approximate.", "A shell's centre is the mean energy of the middle 80% of its filled states, over all its element's atoms, and its marks are the means around their 10% and 90% points. Its count includes its share of the bonds, so a formally empty shell has one too.", "What a shell has below the lowest energy that is counted, as in the 2s bands of N, O and F, is left out, so its count can be short.", "Energies are from the valence-band top, and states are counted down to −12 eV, or −17 for K 3p. A shell may have gaps between its marks, so its centre is a mean and needn't be a level. Weight in a distant band can pull a mark far out, and the centre too.", "The U lowers the filled states of the shell that it acts on and raises the empty ones, so these figures depend on its size.", "The shares of the highest filled and the lowest empty state are means over any states that are degenerate with them. Those within 0.3 eV can differ, since a flatter band nearby can outweigh that state.", "The rest of the states lies in shells that aren't named, such as most elements' outer s, or in no orbital, as between the atoms. Most metals' empty p shells aren't projected on, so their neighbours' counts and shares take in part of that weight.", "The remaining notes are on the crystal's structure and ground state.", "In our tests on oxides, the gap in r²SCAN with a U missed measured ones by 0.5 eV on average, and was about as often too wide as too narrow.", "r²SCAN+U can choose the wrong magnetic order, or give one to a crystal that really has none."], "caution": "The crystal's structure or ground state is in some doubt; see the notes after the results.", "values": {"filled_shells": {"K 3p": {"electrons_per_atom": 6.0, "centre_eV": -11.75, "lower_mark_eV": -11.8, "upper_mark_eV": -11.7}, "Co 3d": {"electrons_per_atom": 7.2, "centre_eV": -1.91, "lower_mark_eV": -5.0, "upper_mark_eV": -0.1}, "H 1s": {"electrons_per_atom": 0.4, "centre_eV": -7.61, "lower_mark_eV": -8.9, "upper_mark_eV": -4.8}, "S 3p": {"electrons_per_atom": 1.2, "centre_eV": -6.37, "lower_mark_eV": -7.7, "upper_mark_eV": -4.5}, "O 2p": {"electrons_per_atom": 5.0, "centre_eV": -3.75, "lower_mark_eV": -7.7, "upper_mark_eV": -1.0}}, "shares_within_0.3_eV_of_the_valence_band_top_percent": {"Co 3d": 88, "O 2p": 10, "the rest": 1}, "shares_within_0.3_eV_of_the_conduction_band_bottom_percent": {"Co 3d": 96, "O 2p": 2, "H 1s": 1, "the rest": 1}, "shares_of_the_highest_filled_state_percent": {"Co 3d": 84, "O 2p": 14, "the rest": 1}, "shares_of_the_lowest_empty_state_percent": {"Co 3d": 97, "O 2p": 2, "H 1s": 1, "the rest": 1}, "other_spins_edge_below_the_valence_band_top_eV": 0.3, "other_spins_edge_above_the_conduction_band_bottom_eV": 0.96, "top_and_bottom_have_opposite_spins": false}, "structure": {"cell": {"a": 6.156, "b": 12.103, "c": 8.994, "beta": 104}, "sites": [["K", "4e", 0.3399, 0.1607, 0.6346], ["Co", "2a", 0, 0, 0], ["H", "4e", -0.0088, 0.1929, 0.8567], ["H", "4e", 0.078, 0.6021, 0.7702], ["H", "4e", 0.0907, 0.1217, 0.2566], ["H", "4e", 0.3201, 0.0833, 0.2254], ["H", "4e", 0.3358, 0.563, 0.3915], ["H", "4e", 0.3346, 0.646, 0.5265], ["S", "4e", 0.2793, 0.6327, 0.0858], ["O", "4e", 0.0283, 0.118, 0.8287], ["O", "4e", 0.0551, 0.6694, 0.102], ["O", "4e", 0.1697, 0.1101, 0.1756], ["O", "4e", 0.2584, 0.5747, 0.9388], ["O", "4e", 0.2971, 0.57, 0.4908], ["O", "4e", 0.3815, 0.5565, 0.2131], ["O", "4e", 0.4289, 0.7301, 0.094]], "relaxed_in": "r²SCAN+U (U = 2.3 eV on Co)", "starting_structure": "a measured one from the Crystallography Open Database"}, "ground_state": {"method": "r²SCAN+U", "program": "our DFT code", "energy_above_hull_meV_per_atom": 0, "magnetic_order": "ferromagnetic", "kind_of_order_is_decided_in_this_method": false}, "notes_on_the_results": {"notes": ["The highest energy at which K 3p holds most of the states is −11.71 eV, and the next band begins 1.90 eV above that.", "The remaining notes are on the crystal's structure and ground state.", "The magnetic order is undecided, since the lowest states are too close to rank with confidence.", "The electrons with a U may settle in several states, and this is the lowest that a search found in this cell."]}, "run_times": {"this_property": ["Our DFT code, r²SCAN+U single point with density of states (62 atoms, 45 k-points, 350-point k-mesh for the density of states, spin-polarised): 6.3 min on 16 vCPUs (AMD EPYC)."]}}